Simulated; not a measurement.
{"formula": "Al2Si4O11", "space_group": "P-1", "property": "spin–orbit splittings at the band edges", "method": {"name": "r²SCAN with spin–orbit coupling", "program": "dft", "known_error": "In our tests on 11 semiconductors with no atom heavier than tellurium, r²SCAN's split-off energies were typically 5% under the measured ones (in Carrier and Wei, arXiv:cond-mat/0403409), while its gaps are usually too narrow, and its spin splittings have had only one test against measurement (Sakano et al., arXiv:1205.3005)."}, "notes": ["The bands, and so the gap, were made self-consistent with spin–orbit coupling, with no atom moved.", "The crystal has an inversion, which with time reversal keeps every level twofold, so no band's spins are split.", "The remaining notes are on the crystal's structure and ground state.", "The gap in r²SCAN+rVV10 is typically 20 to 30% too narrow, by our tests."], "values": {"r²SCAN_gap_without_the_coupling_eV": 4.96, "r²SCAN_gap_with_the_coupling_eV": 4.96, "valence_top_at": "Γ", "conduction_bottom_at": "Γ", "valence_spin_splitting_meV": 0, "valence_spin_splitting_coefficient_α_eV_Å": 0, "conduction_spin_splitting_meV": 0, "conduction_spin_splitting_coefficient_α_eV_Å": 0}, "structure": {"cell": {"a": 5.181, "b": 5.188, "c": 9.363, "alpha": 85.86, "beta": 79.26, "gamma": 61.36}, "sites": [["Al", "2i", 0.1879, 0.1873, -0.0002], ["Si", "2i", 0.2325, 0.5103, 0.7021], ["Si", "2i", 0.4128, 0.137, 0.2993], ["O", "1a", 0, 0, 0], ["O", "2i", 0.0612, 0.2811, 0.3687], ["O", "2i", 0.1163, 0.4895, 0.8749], ["O", "2i", 0.3998, 0.1813, 0.6319], ["O", "2i", 0.4612, 0.6431, 0.6755], ["O", "2i", 0.449, 0.0757, 0.1259]], "relaxed_in": "r²SCAN+rVV10", "starting_structure": "a measured one from the Crystallography Open Database"}, "ground_state": {"method": "r²SCAN+rVV10", "program": "dft", "energy_above_hull_meV_per_atom": 55, "magnetic_order": "none"}, "notes_on_the_results": {"notes": ["Without the coupling, neither edge is a threefold level that lies clear of the other bands, so no split-off energy is given."]}, "run_times": {"this_property": ["r²SCAN single point (17 atoms, 60 k-points): 6 s on 4 vCPUs (AMD EPYC).", "r²SCAN single point (17 atoms, 196 k-points): 9 s on 16 vCPUs (Intel Xeon).", "r²SCAN single point with band energies (17 atoms, 60 k-points, bands at 132 k-points): 9 s on 16 vCPUs (AMD EPYC).", "r²SCAN single point with band energies (17 atoms, 60 k-points, bands at 7 k-points): 9 s on 4 vCPUs (AMD EPYC).", "r²SCAN+SOC single point with band energies (17 atoms, 60 k-points, with a search for the band edges): 2.2 min on 16 vCPUs (Intel Xeon).", "Together these used 41 vCPU-minutes."]}}